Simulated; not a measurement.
{"subject": "In₂O₃ with Bi on 3.12% of the In sites (9.5×10²⁰ cm⁻³)", "series": ["Dopants on 3.12% of the In sites of In₂O₃ (9.5×10²⁰ cm⁻³)", "Bi on In in In₂O₃"], "host": {"name": "In₂O₃", "space_group": "Ia-3", "conventional_vectors_ang": {"a": [0.0, 0.0, -10.157], "b": [0.0, 10.157, 0.0], "c": [10.157, 0.0, 0.0]}, "about": "Its lattice was relaxed beforehand in our DFT code, with r²SCAN.", "conduction_edge_at": "Γ", "valence_edge_at": "0.19 of the way from Γ to H"}, "cell": {"about": "One neutral dopant in a periodic cell with the undoped lattice, so the dopants form an ordered array, all of them substitutional, with no pairs, clusters or compensating defects. It doesn't show whether so much can be dissolved, or how much of it would be active in a real sample. In particular, one neutral dopant can't form a negative DX centre by taking another's electron.", "formula": "In31O48Bi", "nearest_dopants_apart_ang": 10.2, "vectors_ang": [[10.157, 0.0, 0.0], [0.0, 10.157, 0.0], [0.0, 0.0, 10.157]]}, "structure": {"method": "r²SCAN in VASP 6.6.1 (our patched build), on a k-mesh of 3×3×3, through Γ, with our own optimiser. PBEsol first relaxed 12 starts with no symmetry in a cell of 80 atoms: the dopant on each of the 2 distinct sites, and on the best one or two, with its neighbours moved out or in, with a bond broken in either of two ways, and shaken. r²SCAN then relaxed the lowest few there, each with the symmetry that it nearly had, and the best once more with no symmetry and a bond stretched. That search was repeated in a cell of 40 atoms, where free electrons cost more, and its best form, if new, was tried too. A form with less symmetry is taken only if it's lower by about 0.03 eV. In r²SCAN, a dopant whose valence differs from the replaced atom's began with a moment, and unless one is given lost it, or was lower without it. A hybrid's own relaxation, which wasn't run, might trap a carrier that this leaves free.", "known_error": "The search can miss a lower form for a dopant with two or more spare electrons. ", "site": "In 8b, beside 6 O", "point_group": "-3", "keeps_the_site's_symmetry": true, "dopant's_move_ang": 0.0, "bonds_ang": ["O 2.321", "O 2.321", "O 2.321", "O 2.321", "O 2.321", "O 2.321"], "the_replaced_atom's_bonds_ang": ["O 2.183", "O 2.183", "O 2.183", "O 2.183", "O 2.183", "O 2.183"], "atoms_near_the_dopant_ang": ["Bi 0.000 0.000 0.000", "O -1.388 1.082 -1.514", "O 1.082 -1.514 -1.388", "O 1.388 -1.082 1.514", "O 1.514 1.388 -1.082", "O -1.082 1.514 1.388", "O -1.514 -1.388 1.082", "In 2.242 -0.029 -2.583", "In -2.583 2.242 -0.029", "In 0.029 2.583 -2.242", "In -2.242 0.029 2.583", "In 2.583 -2.242 0.029", "In -0.029 -2.583 2.242", "In -2.897 0.012 -2.558", "In 2.558 2.897 -0.012", "In -0.012 2.558 2.897", "In 2.897 -0.012 2.558", "In -2.558 -2.897 0.012", "In 0.012 -2.558 -2.897", "O -0.972 -3.626 -1.329", "O 1.329 0.972 3.626", "O 3.626 1.329 0.972", "O 0.972 3.626 1.329", "O -1.329 -0.972 -3.626", "O -3.626 -1.329 -0.972", "O 0.976 1.421 -3.767", "O 3.767 -0.976 -1.421", "O 1.421 -3.767 0.976", "O -0.976 -1.421 3.767", "O -3.767 0.976 1.421", "O -1.421 3.767 -0.976"], "other_forms": [{"energy_over_it_eV": 0.02, "site": "In 24d, beside 6 O", "point_group": "2", "keeps_the_site's_symmetry": true, "dopant's_move_ang": 0.03, "bonds_ang": ["O 2.252", "O 2.252", "O 2.326", "O 2.326", "O 2.365", "O 2.365"]}], "notes": ["Another site or form lies close, and the other methods might prefer it."]}, "lattice_strain": {"method": "r²SCAN in VASP 6.6.1 (our patched build): the doped cell's stress, less the undoped cell's and corrected for the plane waves' cutoff and the forces left on its atoms, over the host's stiffness. This is the strain that would free the cell, to first order, averaged over the dopant's orientations. It includes the free carriers' own effect. The bands below are at the undoped lattice, and the gap's further change is the undoped host's under this strain, in r²SCAN.", "known_error": "Against measured lattices, for 17 dopants in Si, Ge, diamond, GaAs, GaSb and two oxides, the median error in the strain over the dopants' density was 0.25 Å³, or 9%, with every sign right, which passed our check. In those oxides, Nb's in SrTiO₃ was 1% too large, and Sn's in In₂O₃ 37% too small. It has no layered host.", "mean_linear_strain_percent": 0.299, "linear_strain_over_the_dopants'_density_ang3": 3.14, "gap's_further_change_eV": -0.051}, "bands": {"method": "Each method is a self-consistent run in VASP 6.6.1 (our patched build) on the structure above, with a Gaussian smearing of 0.08 eV and no spin–orbit coupling. Our own script unfolds its orbitals by projecting them on the host's Bloch states. A doped cell's band edge is where most of the weight of the host's edge state has gone, so the dopant's own states may lie in the gap beyond it. Where the dopant splits degenerate states, an edge or valley is the mean of those that fold onto one k-point of the cell. Changes are from the same cell with no dopant, and an edge's own shift is against the mean potential at the cores of the host's atoms beyond the dopant's neighbours. A share on an atom is that of the weight within all the atoms' spheres. Carriers count as free where over half of their orbital (or 35%, if that gives a whole number of them) lies on the host's few states nearest the edge, or nearly all on its nearest dozen, and the edge itself holds some. Two filled orbitals that share one such state evenly count as one. The plane waves reach 430 eV, with the PAW files Bi_d_GW, In_d_GW and O_GW. Levels are from the doped cell's valence edge, and their ranges are over the k-points that were run. The dopant's own are the states with over a quarter of their weight on it, within the energies that were looked at. For these levels, an edge that isn't well defined is taken as the undoped cell's, aligned by the potential at the cores, or, in a cell with no free carriers or partly filled band, as its lowest empty level, if that is higher.", "known_error": "Which of a dopant's carriers are bound, and its own levels, weren't checked against measurements, and one dopant in a cell can't be a mixture of charge states. Mo on 6.25% of In₂O₃'s In sites has no free electrons here in HSE06, though measured Mo-doped films have 2 to 5×10²⁰ cm⁻³. In our tests on F in ZnO and Al in Si, a cutoff of 620 eV with finer grids moved the meta-GGAs' change of gap, Fermi level and mass by at most 1%. For Al in 54 atoms of Si, a finer k-mesh moved HSE06's by 3%, 1% and under 1%. The array's shape matters. For 147 dopants in two shapes of cell, scaled to one concentration, r²SCAN's change of gap differed by a median of 0.012 eV (28% of it), and for one in ten by over 0.04 eV, or more than its own size. ", "HSE06, a screened hybrid": {"k_mesh": "2×2×2, shifted off Γ", "spin": "It was run without spin.", "outcome": "It gives no free carriers.", "undoped_gap_eV": 2.587, "conduction_edge": {"note": "It isn't well defined, since the dopant spreads its weight over levels that lie well apart.", "split_between": [{"shift_eV": -1.577, "weight_percent": 28}, {"shift_eV": 0.405, "weight_percent": 71}]}, "valence_edge": {"shift_eV": -0.028, "weight_kept_percent": 98, "on_the_dopant_percent": 0.2, "split_between": [{"shift_eV": -0.048, "weight_percent": 48}, {"shift_eV": -0.002, "weight_percent": 48}]}, "gap_between_the_cell's_filled_and_empty_bands_at_the_k_points_run_eV": 1.775, "conduction_band_at_the_level_that_one_electron_for_each_dopant_would_reach": {"slope_over_the_undoped_band's": 0.96, "with_only_the_seven_nearest_put_down_to_the_array": 0.95, "with_the_array's_own_slowing": 0.86, "weight_kept_percent": 85, "on_the_dopant_percent": 2.1, "mostly_in_its_shell": "s", "on_the_replaced_atom_when_undoped_percent": 1.7}, "impurity_bands_in_the_gap": [{"mean_eV": 1.23, "range_eV": [1.04, 1.24], "filled_percent": 100, "on_the_dopant_percent": 27, "on_its_neighbours_percent": 59, "can_hold_electrons": 2}], "dopant's_own_levels": [{"shell": "s", "lies": "in the gap", "mean_eV": 1.23, "range_eV": [1.22, 1.24], "filled_percent": 100, "on_the_dopant_percent": 27}, {"shell": "p", "lies": "in the conduction band", "mean_eV": 5.89, "range_eV": [5.8, 5.93], "filled_percent": 0, "on_the_dopant_percent": 32}], "energies_looked_at_eV": [-1.1, 6.5]}, "r²SCAN, a meta-GGA": {"k_mesh": "3×3×3, through Γ", "spin": "It was run without spin.", "outcome": "It gives no free carriers.", "undoped_gap_eV": 1.647, "conduction_edge": {"note": "It isn't well defined, since the dopant spreads its weight over levels that lie well apart.", "split_between": [{"shift_eV": -0.956, "weight_percent": 40}, {"shift_eV": 0.481, "weight_percent": 58}]}, "valence_edge": {"shift_eV": -0.026, "weight_kept_percent": 97, "on_the_dopant_percent": 0.2}, "gap_between_the_cell's_filled_and_empty_bands_at_the_k_points_run_eV": 1.12, "conduction_band_at_the_level_that_one_electron_for_each_dopant_would_reach": {"slope_over_the_undoped_band's": 0.95, "with_only_the_seven_nearest_put_down_to_the_array": 0.94, "with_the_array's_own_slowing": 0.84, "weight_kept_percent": 82, "on_the_dopant_percent": 2.2, "mostly_in_its_shell": "s", "on_the_replaced_atom_when_undoped_percent": 1.8}, "impurity_bands_in_the_gap": [{"mean_eV": 0.98, "range_eV": [0.72, 1.03], "filled_percent": 100, "on_the_dopant_percent": 24, "on_its_neighbours_percent": 58, "can_hold_electrons": 2}], "energies_looked_at_eV": [-1.1, 5.7]}, "TASK, a meta-GGA made for band gaps": {"k_mesh": "3×3×3, through Γ", "spin": "It was run without spin.", "outcome": "It gives no free carriers.", "undoped_gap_eV": 2.672, "conduction_edge": {"note": "It isn't well defined, since the dopant spreads its weight over levels that lie well apart.", "split_between": [{"shift_eV": -1.746, "weight_percent": 22}, {"shift_eV": 0.319, "weight_percent": 77}]}, "valence_edge": {"shift_eV": -0.025, "weight_kept_percent": 98, "on_the_dopant_percent": 0.2, "split_between": [{"shift_eV": -0.045, "weight_percent": 51}, {"shift_eV": 0.004, "weight_percent": 46}]}, "gap_between_the_cell's_filled_and_empty_bands_at_the_k_points_run_eV": 1.894, "conduction_band_at_the_level_that_one_electron_for_each_dopant_would_reach": {"slope_over_the_undoped_band's": 0.96, "with_only_the_seven_nearest_put_down_to_the_array": 0.95, "with_the_array's_own_slowing": 0.88, "weight_kept_percent": 86, "on_the_dopant_percent": 1.7, "mostly_in_its_shell": "s", "on_the_replaced_atom_when_undoped_percent": 1.7}, "impurity_bands_in_the_gap": [{"mean_eV": 1.09, "range_eV": [0.95, 1.12], "filled_percent": 100, "on_the_dopant_percent": 25, "on_its_neighbours_percent": 61, "can_hold_electrons": 2}], "energies_looked_at_eV": [-1.1, 6.5]}, "LAK, a meta-GGA made for gaps and bonding": {"k_mesh": "3×3×3, through Γ", "spin": "It was run without spin.", "outcome": "It gives no free carriers.", "undoped_gap_eV": 1.913, "conduction_edge": {"note": "It isn't well defined, since the dopant spreads its weight over levels that lie well apart.", "split_between": [{"shift_eV": -1.141, "weight_percent": 34}, {"shift_eV": 0.436, "weight_percent": 64}]}, "valence_edge": {"shift_eV": -0.026, "weight_kept_percent": 97, "on_the_dopant_percent": 0.2, "split_between": [{"shift_eV": -0.044, "weight_percent": 48}, {"shift_eV": -0.003, "weight_percent": 49}]}, "gap_between_the_cell's_filled_and_empty_bands_at_the_k_points_run_eV": 1.311, "conduction_band_at_the_level_that_one_electron_for_each_dopant_would_reach": {"slope_over_the_undoped_band's": 0.95, "with_only_the_seven_nearest_put_down_to_the_array": 0.94, "with_the_array's_own_slowing": 0.85, "weight_kept_percent": 83, "on_the_dopant_percent": 2.1, "mostly_in_its_shell": "s", "on_the_replaced_atom_when_undoped_percent": 1.8}, "impurity_bands_in_the_gap": [{"mean_eV": 1.01, "range_eV": [0.8, 1.07], "filled_percent": 100, "on_the_dopant_percent": 24, "on_its_neighbours_percent": 59, "can_hold_electrons": 2}], "energies_looked_at_eV": [-1.2, 5.9]}, "agreement": "The methods agree on the number of free carriers."}, "run_times": ["PBEsol relaxation of a doped cell in VASP, 24 runs (40 to 80 atoms): 103 to 1,033 s each on 8 vCPUs (AMD EPYC, Intel Xeon).", "r²SCAN relaxation of a doped cell in VASP, 6 runs (40 to 80 atoms): 747 to 5,485 s each on 32 vCPUs (AMD EPYC, Intel Xeon).", "r²SCAN relaxation of a doped cell in VASP, 3 runs (40 atoms): 925 to 3,361 s each on 16 vCPUs (Intel Xeon).", "r²SCAN bands of the doped cell in VASP (80 atoms): 1,320 s on 32 vCPUs (AMD EPYC).", "r²SCAN bands of the undoped cell in VASP (80 atoms): 659 s on 32 vCPUs (AMD EPYC).", "TASK bands of the doped cell in VASP (80 atoms): 2,515 s on 32 vCPUs (Intel Xeon).", "the undoped cell's bands in VASP, with no result: 1,878 s on 32 vCPUs (Intel Xeon).", "TASK bands of the undoped cell in VASP (80 atoms): 966 s on 32 vCPUs (AMD EPYC).", "LAK bands of the doped cell in VASP (80 atoms): 1,137 s on 32 vCPUs (AMD EPYC).", "LAK bands of the undoped cell in VASP (80 atoms): 661 s on 32 vCPUs (Intel Xeon).", "HSE06 bands of the doped cell in VASP (80 atoms): 5,645 s on 32 vCPUs (AMD EPYC).", "HSE06 bands of the undoped cell in VASP (80 atoms): 4,072 s on 32 vCPUs (AMD EPYC).", "r²SCAN stress of the doped cell in VASP (80 atoms): 1,567 s on 16 vCPUs (AMD EPYC).", "r²SCAN stress of the undoped cell in VASP (80 atoms): 1,470 s on 16 vCPUs (AMD EPYC)."]}